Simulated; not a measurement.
{"formula": "C12H8Br2FeN4", "space_group": "Pnnm", "property": "magnetic ground state among collinear orders", "method": {"name": "r²SCAN+rVV10", "program": "dft", "known_error": "On insulators without a U in our tests, it told rightly whether a magnet has a net moment or is an antiferromagnet in 124 of 135, missed measured ordered moments by 0.4 μB on average, and gave an order to 9 of 22 that really have none. Its competing phases and elements may have used one too. Put on one zero, their energies agreed within 0.13 meV per atom in nine of ten, but about one magnetic run in fifty ended in another state."}, "notes": ["The moments are spins alone, and a site's is that within a sphere whose radius is about 0.4 of its atom's shortest bond.", "Without a U, the gap in r²SCAN+rVV10 of a compound with moments on an open d shell can be several times too narrow."], "caution": "Some of these results are doubtful; see the notes after them.", "structure": {"cell": {"a": 6.915, "b": 26.867, "c": 3.685}, "sites": [["Fe", "2a", 0, 0, 0], ["C", "4g", -0.0527, 0.2004, 0], ["C", "4g", 0.0142, 0.1125, 0], ["C", "4g", 0.0854, 0.1611, 0], ["C", "4g", 0.2853, 0.1689, 0], ["C", "4g", 0.3211, 0.0801, 0], ["C", "4g", 0.4027, 0.1272, 0], ["N", "4g", 0.1747, 0.7702, 0], ["N", "4g", 0.1289, 0.0726, 0], ["H", "4g", 0.1397, 0.8945, 0], ["H", "4g", 0.3438, 0.2062, 0], ["H", "4g", 0.4108, 0.047, 0], ["H", "4g", 0.4416, 0.869, 0], ["Br", "4g", 0.2561, 0.4711, 0]], "relaxed_in": "r²SCAN+rVV10", "starting_structure": "a measured one from the Crystallography Open Database"}, "values": {"magnetic_order": "antiferromagnetic", "kind_of_order_is_decided_in_this_method": true, "net_moment_μB_per_formula_unit": 0.0, "site_moments_μB": {"Fe": [3.43, -3.43]}, "list_of_orders": [{"order": "the ground state's order (spins opposed in all of the Fe–Fe pairs at 3.68 Å, all at 6.92 Å and half at 14.00 Å)", "energy_meV_per_magnetic_atom": -10.9}, {"order": "spins opposed in all of the Fe–Fe pairs at 3.68 Å, none at 6.92 Å and half at 14.00 Å", "energy_meV_per_magnetic_atom": -10.9}, {"order": "parallel spins", "energy_meV_per_magnetic_atom": 0}, {"order": "spins opposed in none of the Fe–Fe pairs at 3.68 Å, none at 6.92 Å and half at 14.00 Å", "energy_meV_per_magnetic_atom": 0.0}]}, "ground_state": {"method": "r²SCAN+rVV10", "program": "dft", "energy_above_hull_meV_per_atom": 290}, "notes_on_the_results": {"notes": ["By their coarse meshes of k-points, the list's energies can be several meV off.", "The crystal's relaxation moved far from the starting structure.", "Its volume ends 7% smaller than in the measured structure from which it began. The calculation leaves out thermal and zero-point expansion.", "Spins are opposed in all of the Fe–Fe pairs at 3.68 Å. The spins form alternating (101) layers, 3.3 Å apart.", "This is the lowest state found from seven collinear starts. The list's distances and energies, per Fe, are from rougher runs with fewer k-points, on the structure relaxed from parallel spins. With the two compared states relaxed and with the full k-points, this state lies 11.2 meV per Fe below parallel spins. The list leaves out further states, from 0.0 up."]}}